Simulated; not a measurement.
{"formula": "Rb2Sn2SbAs", "space_group": "P3m1", "property": "effective masses", "method": {"name": "r²SCAN+rVV10 without spin–orbit coupling or phonons, as the bare bands' conductivity masses, averaged over each edge's carriers at 300 K", "program": "The DFT code and BoltzTraP2 26.3.1", "known_error": "In our tests against HSE06 with spin–orbit coupling, r²SCAN's mean masses were 8% off for the electrons of 12 semiconductors and 13% off for the holes of nine, which were mostly too light."}, "notes": ["A carrier's mass is the harmonic mean over directions.", "The distance to the next band is the least at one k-point, among the states within 0.1 eV of the edge.", "Spin–orbit coupling on its heavy atoms can change the masses markedly.", "Coordinates of k are in the reciprocal axes of the conventional cell."], "caution": "The crystal's structure or ground state is in some doubt; see the notes after the results.", "structure": {"cell": {"a": 4.293, "c": 13.374}, "sites": [["Rb", "1a", 0, 0, 0], ["Rb", "1b", "1/3", "2/3", 0.4823], ["Sn", "1c", "2/3", "1/3", 0.2713], ["Sn", "1c", "2/3", "1/3", 0.7877], ["Sb", "1a", 0, 0, 0.6795], ["As", "1b", "1/3", "2/3", 0.1773]], "relaxed_in": "r²SCAN+rVV10", "starting_structure": "a calculated one from the Open Quantum Materials Database"}, "values": {"electron_mass_mₑ": 0.23, "electron_masses_by_direction_mₑ": {"in the ab plane": 0.19, "along c": 0.36}, "electron_density_of_states_mass_mₑ": 0.23, "effective_density_of_conduction_states_at_300_K_per_cm3": 2.8e+18, "conduction_bottom_at": "Γ", "distance_to_the_next_conduction_band_eV": 1.11, "hole_mass_mₑ": 0.37, "hole_masses_by_direction_mₑ": {"in the ab plane": 0.81, "along c": 0.17}, "hole_density_of_states_mass_mₑ": 1.2, "effective_density_of_valence_states_at_300_K_per_cm3": 3.1e+19, "valence_top_at": "near k = (0.04, 0.04, 0)", "distance_to_the_next_valence_band_eV": 0.17}, "ground_state": {"method": "r²SCAN+rVV10", "program": "dft", "energy_above_hull_meV_per_atom": 13, "magnetic_order": "none"}, "notes_on_the_results": {"notes": ["The remaining notes are on the crystal's structure and ground state.", "In r²SCAN+rVV10, a gap as narrow as this crystal's is often half the real one, or less."]}, "run_times": {"this_property": ["r²SCAN+rVV10 single point with band energies, 2 runs (6 atoms, 144 k-points): 6 s (bands at 1 k-point) and 8 s (bands at 36 k-points) on 4 vCPUs (AMD EPYC).", "r²SCAN+rVV10 single point with band energies, 5 runs (6 atoms, 144 k-points): from 5 s (bands at 130 k-points) to 20 s (bands at 222 k-points) on 16 vCPUs, summing to 45 s.", "BoltzTraP2, band interpolation and Boltzmann transport (6 atoms, 4 bands, 611 irreducible k-points): 21 s on 4 vCPUs (AMD EPYC).", "Together these used 14 vCPU-minutes."]}}